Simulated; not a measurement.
{"formula": "RbLi6(BO3)2F", "space_group": "Pnma", "property": "electric field gradients and quadrupole couplings", "method": {"name": "r²SCAN", "program": "dft", "known_error": "In our tests on 74 crystals, 83 quadrupole couplings of various elements lay typically 10% from the measured ones, and within 25% four times in five, though small ones can be far off."}, "notes": ["The gradients are for atoms at rest. Vzz is the tensor's principal value of largest size. A coupling is the size of eQVzz/h, for the isotope's tabulated quadrupole moment Q (Stone, IAEA, INDC(NDS)-0833, 2021). A site's number counts its element's sites in the structure's order.", "The remaining notes are on the crystal's structure and ground state.", "The gap in r²SCAN is typically 20 to 30% too narrow, by our tests."], "caution": "Some of these results are doubtful; see the notes after them.", "values": {"sites": {"Rb": {"Vzz_1e21_V_per_m2": -2.69, "asymmetry": 0.52, "isotope": "87Rb", "quadrupole_coupling_size_MHz": 8.67, "highest_NQR_line_MHz": 4.53}, "Li1": {"Vzz_1e21_V_per_m2": -0.2, "asymmetry": 0.44, "isotope": "7Li", "quadrupole_coupling_size_MHz": 0.194, "highest_NQR_line_MHz": 0.1}, "Li2": {"Vzz_1e21_V_per_m2": 0.155, "asymmetry": 0.26, "isotope": "7Li", "quadrupole_coupling_size_MHz": 0.15, "highest_NQR_line_MHz": 0.076}, "Li3": {"Vzz_1e21_V_per_m2": -0.138, "asymmetry": 0.07, "isotope": "7Li", "quadrupole_coupling_size_MHz": 0.134, "highest_NQR_line_MHz": 0.067}, "B": {"Vzz_1e21_V_per_m2": 2.67, "asymmetry": 0.13, "Vzz_axis": "at 89° to its shortest bond (to O)", "isotope": "11B", "quadrupole_coupling_size_MHz": 2.62, "highest_NQR_line_MHz": 1.32}, "O1": {"Vzz_1e21_V_per_m2": -6.07, "asymmetry": 0.66, "isotope": "17O", "quadrupole_coupling_size_MHz": 3.76, "highest_NQR_line_MHz": 1.05}, "O2": {"Vzz_1e21_V_per_m2": -5.91, "asymmetry": 0.72, "isotope": "17O", "quadrupole_coupling_size_MHz": 3.66, "highest_NQR_line_MHz": 1.01}, "O3": {"Vzz_1e21_V_per_m2": -5.53, "asymmetry": 0.86, "isotope": "17O", "quadrupole_coupling_size_MHz": 3.42, "highest_NQR_line_MHz": 0.926}, "F": {"Vzz_1e21_V_per_m2": -1.28, "asymmetry": 0.51}}}, "structure": {"cell": {"a": 8.427, "b": 15.972, "c": 5.08}, "sites": [["Rb", "4c", 0.1245, 0.25, 0.1127], ["Li", "8d", 0.0729, 0.0579, 0.8636], ["Li", "8d", 0.2001, 0.0372, 0.2981], ["Li", "8d", 0.2135, 0.6391, 0.1176], ["B", "8d", 0.0704, 0.587, 0.5946], ["O", "8d", 0.071, 0.1055, 0.5229], ["O", "8d", 0.0776, 0.5713, 0.8642], ["O", "8d", 0.2096, 0.5773, 0.4518], ["F", "4c", 0.3171, 0.25, 0.5907]], "relaxed_in": "r²SCAN", "starting_structure": "a measured one from the Crystallography Open Database"}, "ground_state": {"method": "r²SCAN", "program": "dft", "energy_above_hull_meV_per_atom": 5, "magnetic_order": "none"}, "notes_on_the_results": {"notes": ["Among the atoms of B, Vzz lies along 4 different directions.", "By Löwdin's projections, B's p orbital along the axis of Vzz holds 0.59 electrons, and the two across it 0.66 each on average. These counts move charge from anions to cations, so they compare only between sites with like neighbours, and to about 0.03 electron. In our tests an imbalance of under 0.2 electron followed the gradient poorly.", "Where the asymmetry is near 1, Vzz's sign and axis say little."]}, "run_times": {"this_property": ["r²SCAN single point with electric field gradients (64 atoms, 64 k-points): 20 s on 16 vCPUs (AMD EPYC).", "r²SCAN single point (64 atoms, 64 k-points): 31 s on 16 vCPUs (AMD EPYC).", "Together these used 14 vCPU-minutes."]}}